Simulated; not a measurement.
{"formula": "PuAl3", "space_group": "P6_3/mmc", "property": "Bader charges", "method": {"name": "r²SCAN, with Bader's analysis of the density", "program": "our DFT code", "known_error": "In our tests on over 100 crystals, our DFT code's and VASP's mean charges of an element differed by 0.01 e in the median, and by about 0.3 e at most, in perchlorates, where our DFT code's match a calculation with all the electrons."}, "notes": ["Sites are numbered by element in the order of the structure's list, and are given only where an element's atoms differ by 0.05 e or more.", "A range is over the atoms of one site, which the magnetic order or its distortion makes unlike.", "A Bader charge is not an oxidation state: in a salt it's usually smaller, and in an alloy it also counts how the atoms share the space.", "Our own script averages the atoms' charges, and gives any maximum of the density on a bond between two like atoms of a non-metal or metalloid to those atoms.", "Electrons between the atoms, as in an electride, count as an atom's unless the density has a maximum there.", "The values leave out spin–orbit coupling.", "The remaining notes are on the crystal's structure and ground state.", "A partly filled 5f shell has several states in r²SCAN, and a calculation can end in one that is up to 0.1 eV per atom above the lowest, with another gap and another ranking of the magnetic orders. In our tests, r²SCAN's volumes for metals with moments on plutonium ran from 6% too small to 10% too large.", "The ground state's moments on plutonium are the spins alone, without the orbital moments that spin–orbit coupling brings. The real moments on plutonium, and their order, may be quite different, and in many such metals they vanish.", "DFT can miss strong correlation in the 5f bands of plutonium, so the real states at the Fermi level may be quite different.", "r²SCAN can give a metal moments that are too large, or that the real one lacks, and can choose the wrong order."], "caution": "The crystal's structure or ground state is in some doubt; see the notes after the results.", "structure": {"cell": {"a": 6.074, "c": 14.456}, "sites": [["Pu", "2b", 0, 0, 0.25], ["Pu", "4f", "1/3", "2/3", 0.0881], ["Al", "6h", 0.5137, 0.0274, 0.25], ["Al", "12k", 0.1685, 0.337, 0.5829]], "relaxed_in": "r²SCAN", "starting_structure": "a calculated one from the Materials Project"}, "values": {"mean_charges_e": {"Pu": 0.55, "Al": -0.18}, "charges_of_unlike_sites_e": {"Al1": {"from": -0.27, "to": -0.19}, "Al2": {"from": -0.18, "to": -0.11}}, "mean_basin_volumes_Å3": {"Pu": 22.6, "Al": 18.1}}, "ground_state": {"method": "r²SCAN", "program": "our DFT code", "energy_above_hull_meV_per_atom": 7, "magnetic_order": "antiferromagnetic"}, "notes_on_the_results": {"notes": ["The remaining notes are on the crystal's structure and ground state.", "The crystal lies 7 meV per atom above another structure of this formula, one from the Materials Project in space group R-3m.", "In its magnetic order, a distortion strains the crystal by up to 0.6% and shifts atoms by up to 0.07 Å, which is averaged out in the structure that is given."]}, "run_times": {"this_property": ["Our DFT code, r²SCAN single point with Bader charges (48 atoms, 96 k-points, spin-polarised): 6.8 min on 16 vCPUs (AMD EPYC)."]}}